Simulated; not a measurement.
{"formula": "NbMn2Pd9", "space_group": "P4/mmm", "property": "orbital make-up of the electronic states", "method": {"name": "r²SCAN, with Löwdin's projections of the states", "program": "our DFT code", "known_error": "In our tests on 61 crystals, our DFT code and VASP agreed within 0.05 eV on a centre and 1 point on a share nine times in ten, but another choice of orbitals often changes a share by 10 to 60% of itself, and typically moves a centre by 0.1 eV, or by 0.3 for an early metal's d and 0.7 for a metal's p."}, "notes": ["Our DFT code projects the states on free atoms' orbitals, made orthogonal by Löwdin's method, and our own script averages over energy, so counts and shares are approximate.", "A shell's centre is the mean energy of the middle 80% of its filled states, over all its element's atoms, and its marks are the means around their 10% and 90% points. Its count includes its share of the bonds, so a formally empty shell has one too.", "Energies are from the Fermi level, and states are counted down to −12 eV, or −17 for Nb 4d. A shell may have gaps between its marks, so its centre is a mean and needn't be a level. Weight in a distant band can pull a mark far out, and the centre too.", "Densities of states are of both spins, and are converged to about 5%, except beside narrow peaks and in dips. Those at the Fermi level are averaged over about 0.1 eV, so beside a steep edge they take in its tail.", "The rest of the states lies in shells that aren't named, such as most elements' outer s, or in no orbital, as between the atoms. Most metals' empty p shells aren't projected on, so their neighbours' counts and shares take in part of that weight.", "The remaining notes are on the crystal's structure and ground state.", "r²SCAN can give a metal moments that are too large, or that the real one lacks, and can choose the wrong order."], "caution": "The crystal's structure or ground state is in some doubt; see the notes after the results.", "structure": {"cell": {"a": 3.918, "c": 11.745}, "sites": [["Nb", "1a", 0, 0, 0], ["Mn", "2g", 0, 0, 0.3386], ["Pd", "1c", 0.5, 0.5, 0], ["Pd", "2e", 0, 0.5, 0.5], ["Pd", "2h", 0.5, 0.5, 0.3315], ["Pd", "4i", 0, 0.5, 0.1638]], "relaxed_in": "r²SCAN", "starting_structure": "a calculated one from the Alexandria database"}, "values": {"filled_shells": {"Nb 4d": {"electrons_per_atom": 3.9, "centre_eV": -3.3, "lower_mark_eV": -5.4, "upper_mark_eV": -0.6}, "Mn 3d": {"electrons_per_atom": 5.4, "centre_eV": -2.97, "lower_mark_eV": -4.6, "upper_mark_eV": -1.2}, "Pd 4d": {"electrons_per_atom": 9.3, "centre_eV": -2.89, "lower_mark_eV": -4.9, "upper_mark_eV": -0.9}}, "states_at_the_fermi_level_per_eV_per_atom": 0.55, "mean_states_per_eV_per_atom_in_ranges_from_the_fermi_level": {"−1.5 to 0 eV": 1.17, "−0.3 to 0 eV": 0.87, "0 to 0.3 eV": 0.41, "0 to 1.5 eV": 0.48}, "shares_at_the_fermi_level_percent": {"Pd 4d": 66, "Nb 4d": 10, "Mn 3d": 6, "the rest": 19}, "states_at_the_fermi_level_per_eV_per_atom_of_its_element": {"Nb 4d": 0.64, "Mn 3d": 0.18, "Pd 4d": 0.48}}, "ground_state": {"method": "r²SCAN", "program": "our DFT code", "energy_above_hull_meV_per_atom": 14, "magnetic_order": "antiferromagnetic", "kind_of_order_is_decided_in_this_method": false}, "notes_on_the_results": {"notes": ["Within 1.5 eV of the Fermi level the density of states, per eV and atom and averaged over about 0.1 eV, is highest (1.60) at −1.30 eV. Within 1.5 eV of the Fermi level it is lowest (0.25) at +0.40 eV.", "The remaining notes are on the crystal's structure and ground state.", "The magnetic order is undecided, since the lowest states are too close to rank with confidence."]}, "run_times": {"this_property": ["Our DFT code, r²SCAN single point with density of states (12 atoms, 243 k-points, 1,734-point k-mesh for the density of states, spin-polarised): 96 s on 16 vCPUs (AMD EPYC)."]}}